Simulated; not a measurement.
{"formula": "C3H7FeN2O2S", "space_group": "P-1", "property": "Bader charges", "method": {"name": "r²SCAN+rVV10, with Bader's analysis of the density", "program": "our DFT code", "known_error": "In our tests on over 100 crystals, our DFT code's and VASP's mean charges of an element differed by 0.01 e in the median, and by about 0.3 e at most, in perchlorates, where our DFT code's match a calculation with all the electrons."}, "notes": ["Sites are numbered by element in the order of the structure's list, and are given only where an element's atoms differ by 0.05 e or more.", "A Bader charge is not an oxidation state: in a salt it's usually smaller, and in an alloy it also counts how the atoms share the space.", "Our own script averages the atoms' charges, and gives any maximum of the density on a bond between two like atoms of a non-metal or metalloid to those atoms.", "The remaining notes are on the crystal's structure and ground state.", "Without a U, the gap in r²SCAN+rVV10 of a compound with moments on an open d shell can be several times too narrow.", "r²SCAN+rVV10 can choose the wrong magnetic order, or give one to a crystal that really has none."], "structure": {"cell": {"a": 4.909, "b": 7.698, "c": 9.267, "alpha": 78.15, "beta": 81.43, "gamma": 80.96}, "sites": [["Fe", "2i", 0.0017, 0.1241, 0.3775], ["C", "2i", -0.0034, 0.251, 0.8442], ["C", "2i", 0.0589, 0.719, 0.3166], ["C", "2i", 0.2032, 0.6201, 0.0729], ["O", "2i", 0.4057, 0.5782, 0.6664], ["O", "2i", 0.4171, 0.1054, 0.1369], ["N", "2i", 0.2497, 0.708, 0.6387], ["N", "2i", 0.2568, 0.1054, 0.2431], ["H", "2i", 0.0266, 0.8874, 0.1027], ["H", "2i", 0.0263, 0.5834, 0.3738], ["H", "2i", 0.1697, 0.6434, 0.9564], ["H", "2i", 0.1776, 0.4811, 0.122], ["H", "2i", 0.2121, 0.2684, 0.8485], ["H", "2i", 0.271, 0.738, 0.3253], ["H", "2i", 0.4183, 0.6369, 0.0767], ["S", "2i", 0.182, 0.1291, 0.5813]], "relaxed_in": "r²SCAN+rVV10", "starting_structure": "a measured one from the Crystallography Open Database"}, "values": {"mean_charges_e": {"Fe": 1.01, "C": -0.01, "O": -0.44, "N": 0.03, "H": 0.02, "S": -0.32}, "charges_of_unlike_sites_e": {"C1": 0.05, "C2": -0.08, "C3": 0.0, "H1": 0.01, "H2": 0.05, "H3": 0.01, "H4": 0.0, "H5": 0.01, "H6": 0.06, "H7": 0.02}, "mean_basin_volumes_Å3": {"Fe": 11.3, "C": 8.9, "O": 17.2, "N": 12.6, "H": 6.7, "S": 23.5}}, "ground_state": {"method": "r²SCAN+rVV10", "program": "our DFT code", "energy_above_hull_meV_per_atom": 386, "magnetic_order": "antiferromagnetic"}, "notes_on_the_results": {"notes": ["The remaining notes are on the crystal's structure and ground state.", "Its volume ends 6% smaller than in the measured structure from which it began. The calculation leaves out thermal and zero-point expansion."]}, "run_times": {"this_property": ["Our DFT code, r²SCAN+rVV10 single point with Bader charges, 2 runs (32 atoms, 112 k-points, spin-polarised): 2.5 to 4.0 min each on 16 vCPUs."]}}